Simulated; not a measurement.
{"formula": "ZrSiO4", "space_group": "I4_1/a", "property": "point defect", "of": {"defect": "interstitial Si"}, "method": {"name": "DD-RSH-CAM supercell at one k-point, with the atoms held where r²SCAN left them after a search in PBEsol, and corrected for its size", "program": "VASP 6.6.1, with our DFT code for the band gap and the permittivities, and pydefect 0.10.1 for the correction", "known_error": "This sort of defect wasn't checked systematically, but donors' levels deeper than 0.1 eV were 0.4 eV from measured ones on average, and anion vacancies' 0.2 eV."}, "notes": ["Charges from +4 to 0 were calculated, in a supercell of 96 atoms whose images lie 9.5 Å apart. There, at one mean-value k-point, away from Γ, VASP relaxed 19 defect structures with PBEsol, and then, with r²SCAN, the best at each charge that the defect held. A relaxation stops, often at its first step in the second functional, once it is predicted to gain under 4 meV more in the first or 8 meV in the second, and that gain is counted. One that runs out of steps may have up to 50 meV left. The size correction (after Kumagai and Oba) uses a static permittivity of 13.6 to 15.6 by axis.", "Only its likeliest places were calculated, so a lower one may have been missed. Only the nearest neighbours are listed, so longer bonds may be left out.", "The remaining notes are on the crystal's structure and ground state.", "The measured crystal that matches it was made under high pressure, and may be only metastable at normal pressure.", "A real form can lie above another if it is made at high pressure or temperature. DFT can also misrank two forms, as r²SCAN puts rutile above anatase, and hcp Co above bcc.", "The gap in r²SCAN is typically 20 to 30% too narrow, by our tests."], "caution": "Some of these results are doubtful; see the notes after them.", "values": {"host_band_gap_eV": 7.31, "stable_charges": [4, 2, 0], "further_charges_may_be_stable": true, "transition_levels": [{"charges": "+4/+2", "above_valence_band_eV": 4.96, "below_conduction_band_eV": 2.35}, {"charges": "+2/0", "above_valence_band_eV": 5.64, "below_conduction_band_eV": 1.67}]}, "structure": {"origin_choice": 2, "cell": {"a": 4.739, "c": 10.534}, "sites": [["Zr", "4a", 0, 0.25, 0.125], ["Si", "4b", 0, 0.25, 0.625], ["O", "16f", 0.1569, 0.0087, 0.2977]], "relaxed_in": "r²SCAN", "starting_structure": "a measured one from the Crystallography Open Database"}, "ground_state": {"method": "r²SCAN", "program": "our DFT code", "energy_above_hull_meV_per_atom": 69, "magnetic_order": "none"}, "notes_on_the_results": {"notes": ["VASP then ran DD-RSH-CAM on five of the defect's structures and on the perfect cell, with the atoms held. Those are the states that were stable in r²SCAN or might become so, and the hybrid hasn't tested any other charge. The valence-band top is the perfect cell's highest level, moved by r²SCAN's step from its k-point to the true top, and the gap of 7.3 eV is DD-RSH-CAM's by our DFT code. DD-RSH-CAM's share of exact exchange falls from 100% at short range to 24% at long range, which is the inverse of the crystal's electronic permittivity, and is half way between at 0.3 Å. Where a band edge is made of d levels whose shell isn't full, DD-RSH-CAM's gap can be far too wide: by 1 to 3 eV in the monoxides from MnO to NiO (Liu et al., 2020, J. Phys.: Condens. Matter 32, 015502). In our tests it is 0.7 eV too wide in TiO₂, whose shell is empty, and in LiCoO₂, whose cobalt has no moment, it is 6.5 eV where HSE06 gives 4.2.", "As the Fermi level rises through the gap, the defect's charge goes from +4 to +2, then 0. (+4/+2) lies 4.96 eV above the valence-band top and 2.35 eV below the conduction-band bottom. It takes more than one electron at once (negative U), and there the charge +3 lies 0.27 eV higher. (+2/0) lies 5.64 eV above the valence-band top and 1.67 eV below the conduction-band bottom. It takes more than one electron at once (negative U), and there the charge +1 lies 0.17 eV higher. No negative state was found to be stable in the gap.", "Counting from the valence-band top, the study from r²SCAN's energies, in HSE06's gap of 6.0 eV, has (+4/+2) at 4.17 eV; (+2/0) at 4.74 eV. That puts (+4/+2) 1.81 eV and (+2/0) 1.24 eV below HSE06's conduction-band bottom.", "At a charge of +2, it has 5 O at 1.72 to 1.92 Å. At a charge of 0, it has 2 O at 1.65 to 1.83 Å, and one Si atom has moved 0.8 Å away from it. At a charge of +4, it has 6 O at 1.70 to 1.81 Å.", "No run was made at a negative charge, since the search stops where PBEsol shows no level of the defect's own for more electrons, so such a state isn't ruled out.", "The remaining notes are on the crystal's structure and ground state.", "The crystal lies 69 meV per atom above another structure of this formula, a measured one (COD 9005518) in space group I4_1/amd."]}, "run_times": {"this_property": ["Our DFT code, r²SCAN DFPT permittivity and Born charges with their ground state (12 atoms, 75 k-points, further k-points of its own for the field's response): 6 s on 16 vCPUs (AMD EPYC).", "Our DFT code, RPA@r²SCAN dielectric matrix at one q-point with its ground state (12 atoms, 9 k-points, 1,062 empty bands, 150 eV screening cutoff): 14 s on 16 vCPUs (AMD EPYC).", "Our DFT code, DD-RSH-CAM single point (12 atoms, 4×4×4 k-mesh): 16 s on 16 vCPUs (AMD EPYC).", "Our DFT code, DD-RSH-CAM's screened stand-in single point with band energies (12 atoms, 4×4×4 k-mesh, bands at 2 k-points): 31 s on 16 vCPUs (AMD EPYC).", "Our DFT code, r²SCAN single point (12 atoms, 75 k-points): 5 s on 4 vCPUs (AMD EPYC).", "Our DFT code, HSE06 single point with band energies (12 atoms, 4×4×4 k-mesh, bands at 2 k-points): 21 s on 16 vCPUs (AMD EPYC).", "Our DFT code, r²SCAN single point with band energies (12 atoms, 147 k-points, bands at 4 k-points): 6 s on 4 vCPUs (AMD EPYC).", "Our DFT code, r²SCAN DFPT Γ-point phonons, permittivity and Born charges with their ground state (12 atoms, 75 k-points, further k-points of its own for the field's response): 12 s on 16 vCPUs (AMD EPYC).", "pydefect, finite-size charge corrections, 22 runs: 2 to 3 s each on 4 vCPUs (AMD EPYC), summing to 57 s.", "Its runs, timed or not, include those on the perfect crystal, and the semilocal search for the defect's structures."]}}